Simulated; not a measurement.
{"formula": "LaRu2Sb2", "space_group": "P4/nmm", "property": "relaxed structure and formation energy", "method": {"name": "r²SCAN", "program": "dft", "known_error": "On compounds other than oxides and halides in our tests, it missed measured formation enthalpies by 0.06 eV per atom and volumes by 1.6% on average. Its competing phases and elements may have used any of our builds. Put on one zero, their energies agreed within 0.13 meV per atom in nine of ten, but about one magnetic run in fifty ended in another state."}, "notes": ["A learned potential took the relaxation's first steps, and DFT finished it. No distortion of lower symmetry was looked for, except any that an order of spins or orbitals brings, so the crystal may be unstable against one.", "The values with spin–orbit coupling rest on a further run, with no atom moved. All the others leave it out.", "The hull is built from a list of measured and predicted phases of these elements, in the same method. Most of those were relaxed by a learned potential and then loosely by DFT, which in a few left the potential's cell as it was.", "In our tests the cohesive energies of 22 transition metals missed by 0.4 eV per atom on average, and a compound carries its elements' errors in proportion.", "The states at the Fermi level are averaged over about 0.1 eV.", "A label such as Ru1 counts that element's sites, in the structure's order.", "The formation energy is relative to double hcp La, hcp Ru and rhombohedral Sb."], "values": {"formation_energy_eV_per_atom": -0.606, "energy_above_hull_meV_per_atom": 93, "cohesive_energy_eV_per_atom": 4.93, "band_gap_eV": 0.0, "states_at_fermi_level_per_eV_per_atom": 0.6, "unenhanced_sommerfeld_coefficient_mJ_per_K2_per_mol_of_atoms": 1.41, "density_g_per_cm3": 8.97, "volume_Å3_per_atom": 21.64, "magnetic_order": "none", "formation_energy_with_spin_orbit_eV_per_atom": -0.603, "band_gap_with_spin_orbit_eV": 0.0, "states_at_fermi_level_with_spin_orbit_per_eV_per_atom": 0.6, "dimensions_of_bonding": 3, "is_polar": false, "nearest_neighbours_Å": {"Ru–Sb": 2.58, "La–Ru": 3.45}, "neighbours": {"La": "8 Ru (4 at 3.45 and 4 at 3.49 Å) and 8 Sb (4 at 3.46 and 4 at 3.47 Å) [1 more Sb at 3.90 Å]", "Ru1": "4 Sb at 2.64 Å, 4 Ru at 3.23 Å and 4 La at 3.45 Å", "Ru2": "5 Sb (1 at 2.58 and 4 at 2.62 Å) and 4 La at 3.49 Å", "Sb1": "4 Ru at 2.62 Å, 4 Sb at 3.23 Å and 4 La at 3.46 Å", "Sb2": "5 Ru (1 at 2.58 and 4 at 2.64 Å) and 4 La at 3.47 Å [1 more La at 3.90 Å]"}, "lowest_mixture_of_other_formulas": [{"formula": "LaSb", "space_group": "Fm-3m", "share_of_atoms": 0.4, "formation_energy_eV_per_atom": -1.534, "structure_is_from": "the Materials Project"}, {"formula": "RuSb2", "space_group": "Pnnm", "share_of_atoms": 0.3, "formation_energy_eV_per_atom": -0.286, "structure_is_from": "the Materials Project"}, {"formula": "Ru", "share_of_atoms": 0.3}], "energy_above_that_mixture_meV_per_atom": 93}, "structure": {"origin_choice": 2, "cell": {"a": 4.569, "c": 10.368}, "sites": [["La", "2c", 0.25, 0.25, 0.2491], ["Ru", "2a", 0.75, 0.25, 0], ["Ru", "2c", 0.25, 0.25, 0.624], ["Sb", "2b", 0.75, 0.25, 0.5], ["Sb", "2c", 0.25, 0.25, 0.8732]], "relaxed_in": "r²SCAN", "before_relaxation": {"source": "a calculated one from the Open Quantum Materials Database", "space_group": "P4/nmm", "origin_choice": 2, "cell": {"a": 4.578, "c": 10.448}, "sites": [["La", "2c", 0.25, 0.25, 0.2491], ["Ru", "2a", 0.75, 0.25, 0], ["Ru", "2c", 0.25, 0.25, 0.6248], ["Sb", "2b", 0.75, 0.25, 0.5], ["Sb", "2c", 0.25, 0.25, 0.8726]]}}, "notes_on_the_results": {"notes": ["Another structure of this formula, one built by analogy with a form of LaRu₂As₂, in space group I4/mmm, lies 9 meV per atom above the crystal.", "No lower state came from starting with parallel or opposed spins."]}, "run_times": {"relaxation_and_ground_state": ["The learned potential PET-MAD, first guess at the structure, which DFT may not use (10 atoms): 20 s on 4 vCPUs (AMD EPYC).", "r²SCAN single point, 9 runs: from 10 s (10 atoms, 144 k-points, light settings) to 61 s (10 atoms, 144 k-points, spin-polarised, light settings) on 4 vCPUs (AMD EPYC), summing to 3.7 min.", "r²SCAN single point, 2 runs (20 atoms, 72 k-points, spin-polarised, light settings): 17 to 20 s each on 16 vCPUs (AMD EPYC).", "r²SCAN relaxation, 2 runs (10 atoms): 11 s (192 k-points, 7 steps) and 14 s (432 k-points, 3 steps) on 16 vCPUs (AMD EPYC).", "r²SCAN single point with band energies (10 atoms, 196 k-points, bands at 121 k-points): 11 s on 16 vCPUs (AMD EPYC).", "r²SCAN single point with density of states (10 atoms, 147 k-points, 1,176-point k-mesh for the density of states): 10 s on 16 vCPUs (AMD EPYC).", "r²SCAN+SOC single point with density of states (10 atoms, 147 k-points, 1,176-point k-mesh for the density of states): 27 s on 16 vCPUs (AMD EPYC).", "Together these used 45 vCPU-minutes."]}}